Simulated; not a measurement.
{"formula": "ThOs2Si2", "space_group": "I4/mmm", "property": "Bader charges", "method": {"name": "r²SCAN, with Bader's analysis of the density", "program": "our DFT code", "known_error": "In our tests on over 100 crystals, our DFT code's and VASP's mean charges of an element differed by 0.01 e in the median, and by about 0.3 e at most, in perchlorates, where our DFT code's match a calculation with all the electrons."}, "notes": ["A Bader charge is not an oxidation state: in a salt it's usually smaller, and in an alloy it also counts how the atoms share the space.", "Our own script averages the atoms' charges, and gives any maximum of the density on a bond between two like atoms of a non-metal or metalloid to those atoms.", "Electrons between the atoms, as in an electride, count as an atom's unless the density has a maximum there.", "The values leave out spin–orbit coupling."], "values": {"mean_charges_e": {"Th": 1.93, "Os": -1.5, "Si": 0.53}, "mean_basin_volumes_Å3": {"Th": 20.4, "Os": 21.0, "Si": 12.4}}, "structure": {"cell": {"a": 4.224, "c": 9.762}, "sites": [["Th", "2a", 0, 0, 0], ["Os", "4d", 0, 0.5, 0.25], ["Si", "4e", 0, 0, 0.3677]], "relaxed_in": "r²SCAN", "starting_structure": "a calculated one from the Materials Project"}, "ground_state": {"method": "r²SCAN", "program": "our DFT code", "energy_above_hull_meV_per_atom": 0, "magnetic_order": "none"}, "run_times": {"this_property": ["Our DFT code, r²SCAN single point with Bader charges (5 atoms, 1,125 k-points): 24 s on 4 vCPUs (AMD EPYC)."]}}